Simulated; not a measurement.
{"material": "amorphous Hf₀.₇Sr₀.₃O₁.₇ on 4H-SiC", "family": "amorphous insulators on GaN and silicon carbide", "design": {"channel": "4H-SiC", "host": "Hf", "guest": "Sr", "share": 0.3, "nitrogen": 0}, "what": "one cell of amorphous Hf₀.₇Sr₀.₃O₁.₇", "formula": "Hf26Sr11O63", "method": "Quenched from the melt with the learned potential PET-MAD, which also gave the vibrations, and relaxed with its cell in r²SCAN (our DFT code). The gap with vibrations is from one snapshot, so its difference from the gap at rest is noisy. A gap is at Γ. It passes over one filled level for every 20 anions, and up to as many empty ones that are spread over fewer than ten atoms. The optical permittivity is from r²SCAN in VASP.", "check_against_measurements": {"summary": "Barriers for holes were compared with 18 photoemission values from three groups, mostly of simple oxides on GaN. A change of insulator within one group's values was 0.63 eV off, against 1.03 eV for predicting no change, but among the metal oxides alone it was hardly better than predicting no change. Barriers for electrons failed the same check (1.6 eV off, no better than no change), and oxynitrides, the interface's own dipole and the other properties are unchecked.", "properties": {"barrier for holes": {"bar": "missed, with an error in a change of 0.63 eV, where 0.5 was allowed and predicting no change gives 1.03", "least_change_taken_as_resolved": "0.65 eV"}}, "failed": {"barrier for electrons": "an error in a change of 1.63 eV, against a bar of 0.50 and 1.60 for predicting no change"}}, "known_limit": "Against 12 measured cases on GaN and SiC, ten of this method's conduction edges were within about 0.8 eV, as often high as low. MgO's was about 3 eV too low, and that of an oxide of Al and Ti 1.5 eV too high. So a change in the barrier for electrons between insulators was no better than predicting none.", "caveats": ["By our own rule, a cell is partly crystallised if its cations' strongest Bragg peak is over half a perfect crystal's. Glassy ones have 0.15 to 0.4 of it, and some lie between.", "The hybrid's gaps of these glasses can miss those of real films by about 2 eV either way. Silica's is 9.9 eV against a measured 8.9 (Afanas'ev and Stesmans, 2000), and MgO's barriers on GaN are 2.3 eV for holes and 0.1 for electrons, against a measured 1.2 and 2.8 (Supardan and colleagues, 2019)."], "quench_ps": 14.4, "partly_crystallised": false, "density_g_cm3": 7.262, "optical_permittivity_zz": 3.549, "gap_ev": {"r2scan": 4.365, "hse06": 5.361, "dielectric_dependent_pbe0": 6.398, "dielectric_dependent_pbe0_with_vibrations": 6.332}, "cations": {"Hf": {"anions_around": 5.962, "median_bond_angstrom": 2.086}, "Sr": {"anions_around": 6.545, "median_bond_angstrom": 2.583}}, "largest_force_left_ev_angstrom": 0.038, "structure_from_learned_potential": {"lattice_angstrom": [[11.481, 0.0, 0.0], [0.0, 11.481, 0.0], [0.0, 0.0, 11.481]], "sites_fractional": [["Hf", 0.4072, 0.5718, 0.2332], ["O", 0.0963, 0.4129, 0.0703], ["O", 0.1208, 0.4543, 0.4072], ["Sr", 0.6035, 0.7819, 0.7189], ["Hf", 0.9212, 0.0341, 0.0715], ["Hf", 0.4184, 0.7476, 0.5005], ["Sr", 0.3118, 0.2524, 0.2821], ["Hf", 0.3129, 0.0485, 0.5371], ["O", 0.9414, 0.0723, 0.4728], ["O", 0.3552, 0.4213, 0.1343], ["O", 0.3646, 0.9113, 0.4459], ["Hf", 0.8029, 0.7464, 0.051], ["O", 0.7096, 0.953, 0.6829], ["O", 0.1871, 0.141, 0.4498], ["O", 0.5853, 0.7766, 0.5028], ["Sr", 0.992, 0.5495, 0.776], ["Hf", 0.2874, 0.0255, 0.0541], ["O", 0.2798, 0.0768, 0.7138], ["Hf", 0.4216, 0.3229, 0.0016], ["Sr", 0.5489, 0.9161, 0.308], ["O", 0.4599, 0.2545, 0.8408], ["O", 0.8028, 0.4003, 0.7729], ["O", 0.2352, 0.6991, 0.4765], ["O", 0.9768, 0.9703, 0.9002], ["Sr", 0.3565, 0.425, 0.7372], ["Hf", 0.2284, 0.5184, 0.0259], ["O", 0.4849, 0.0731, 0.6276], ["O", 0.9342, 0.9748, 0.6802], ["Hf", 0.1003, 0.2718, 0.9552], ["Hf", 0.186, 0.7497, 0.6444], ["Hf", 0.1048, 0.0268, 0.7539], ["O", 0.4181, 0.1503, 0.4293], ["Sr", 0.7529, 0.6832, 0.4175], ["O", 0.1953, 0.5753, 0.6705], ["Hf", 0.0581, 0.0785, 0.3274], ["Hf", 0.7965, 0.9898, 0.8297], ["O", 0.1729, 0.1087, 0.9246], ["Hf", 0.567, 0.1853, 0.5118], ["O", 0.79, 0.376, 0.1839], ["O", 0.8284, 0.8659, 0.4766], ["Hf", 0.9959, 0.89, 0.5216], ["O", 0.5297, 0.6043, 0.1191], ["O", 0.7657, 0.0505, 0.0159], ["O", 0.4193, 0.7204, 0.3215], ["O", 0.4392, 0.9435, 0.1258], ["Sr", 0.9904, 0.4488, 0.2405], ["Hf", 0.2484, 0.5193, 0.4993], ["O", 0.1583, 0.9369, 0.5948], ["O", 0.944, 0.8509, 0.0928], ["O", 0.8149, 0.6305, 0.2087], ["O", 0.5982, 0.307, 0.3878], ["O", 0.0723, 0.9059, 0.3664], ["Hf", 0.4452, 0.089, 0.7961], ["O", 0.3739, 0.456, 0.368], ["O", 0.2604, 0.3583, 0.9258], ["Hf", 0.5376, 0.4568, 0.452], ["Hf", 0.5719, 0.9096, 0.0026], ["O", 0.526, 0.7578, 0.9252], ["O", 0.6637, 0.0638, 0.4252], ["O", 0.2435, 0.3582, 0.5735], ["O", 0.7356, 0.8401, 0.9112], ["O", 0.0114, 0.3414, 0.8308], ["O", 0.7239, 0.5894, 0.0031], ["O", 0.5974, 0.0235, 0.8661], ["O", 0.382, 0.5458, 0.9248], ["O", 0.6001, 0.5432, 0.3164], ["Hf", 0.0938, 0.2939, 0.5054], ["O", 0.5826, 0.4026, 0.0121], ["Hf", 0.9023, 0.2626, 0.7011], ["Hf", 0.6926, 0.5151, 0.1652], ["O", 0.6707, 0.8417, 0.133], ["Hf", 0.6637, 0.4355, 0.6844], ["O", 0.3824, 0.1806, 0.0841], ["Hf", 0.0547, 0.8052, 0.9533], ["O", 0.9543, 0.3701, 0.5724], ["O", 0.7528, 0.2059, 0.5869], ["O", 0.9678, 0.2005, 0.0412], ["Sr", 0.2322, 0.8191, 0.2668], ["O", 0.4267, 0.5662, 0.5505], ["O", 0.1887, 0.0693, 0.2015], ["Sr", 0.3238, 0.7683, 0.8925], ["O", 0.0175, 0.7341, 0.5964], ["O", 0.1487, 0.6434, 0.9361], ["O", 0.9087, 0.0683, 0.238], ["O", 0.8228, 0.1593, 0.816], ["O", 0.385, 0.971, 0.9106], ["O", 0.9238, 0.6959, 0.924], ["O", 0.6889, 0.5181, 0.5406], ["Hf", 0.5533, 0.5812, 0.9463], ["O", 0.2544, 0.6244, 0.1659], ["O", 0.0581, 0.1786, 0.6686], ["Hf", 0.7857, 0.0235, 0.5467], ["O", 0.1962, 0.8705, 0.0474], ["O", 0.3658, 0.781, 0.6706], ["O", 0.5835, 0.5554, 0.7727], ["Sr", 0.8035, 0.2274, 0.3423], ["O", 0.5342, 0.3437, 0.6084], ["O", 0.0235, 0.2585, 0.3415], ["Sr", 0.7732, 0.2819, 0.978], ["O", 0.142, 0.8427, 0.7987]]}, "structure_after_r2scan": {"lattice_angstrom": [[11.509, 0.083, 0.071], [0.083, 11.287, -0.179], [0.071, -0.179, 11.644]], "sites_fractional": [["Hf", 0.4125, 0.5739, 0.2321], ["O", 0.1061, 0.4115, 0.0825], ["O", 0.1266, 0.4503, 0.4065], ["Sr", 0.6168, 0.7663, 0.7137], ["Hf", 0.9225, 0.0384, 0.0707], ["Hf", 0.4193, 0.7529, 0.4998], ["Sr", 0.3085, 0.2585, 0.279], ["Hf", 0.3049, 0.0524, 0.5414], ["O", 0.9313, 0.0807, 0.4802], ["O", 0.3599, 0.421, 0.1339], ["O", 0.3607, 0.9161, 0.447], ["Hf", 0.8031, 0.7472, 0.0453], ["O", 0.7075, 0.9524, 0.6859], ["O", 0.1773, 0.1407, 0.4519], ["O", 0.5868, 0.774, 0.504], ["Sr", 0.9956, 0.5484, 0.7707], ["Hf", 0.2872, 0.0208, 0.0536], ["O", 0.2804, 0.0698, 0.7201], ["Hf", 0.4227, 0.3175, 0.9995], ["Sr", 0.5495, 0.9118, 0.2995], ["O", 0.4571, 0.2471, 0.8375], ["O", 0.8093, 0.4086, 0.7739], ["O", 0.2376, 0.6986, 0.4738], ["O", 0.9776, 0.9718, 0.9015], ["Sr", 0.3632, 0.4235, 0.7359], ["Hf", 0.233, 0.5194, 0.0305], ["O", 0.4795, 0.0756, 0.6228], ["O", 0.9318, 0.9783, 0.6855], ["Hf", 0.1044, 0.2727, 0.9626], ["Hf", 0.1843, 0.7534, 0.6384], ["Hf", 0.1058, 0.0248, 0.7608], ["O", 0.404, 0.1543, 0.4292], ["Sr", 0.7587, 0.6831, 0.4205], ["O", 0.2, 0.5797, 0.6698], ["Hf", 0.0533, 0.0795, 0.3281], ["Hf", 0.7954, 0.9918, 0.8312], ["O", 0.1737, 0.1053, 0.9289], ["Hf", 0.5503, 0.1884, 0.5047], ["O", 0.7902, 0.3801, 0.1861], ["O", 0.8241, 0.8713, 0.4831], ["Hf", 0.9912, 0.8972, 0.5254], ["O", 0.5323, 0.6019, 0.1154], ["O", 0.7708, 0.062, 0.0134], ["O", 0.4234, 0.7265, 0.3212], ["O", 0.435, 0.9384, 0.1244], ["Sr", 0.9894, 0.4471, 0.2447], ["Hf", 0.2549, 0.5184, 0.4983], ["O", 0.1549, 0.9399, 0.5967], ["O", 0.9428, 0.8515, 0.0891], ["O", 0.8133, 0.6401, 0.207], ["O", 0.5906, 0.3045, 0.3802], ["O", 0.0693, 0.9084, 0.3711], ["Hf", 0.4462, 0.08, 0.7922], ["O", 0.377, 0.4593, 0.3655], ["O", 0.2617, 0.3564, 0.9274], ["Hf", 0.5402, 0.4613, 0.4505], ["Hf", 0.5653, 0.9034, 0.9943], ["O", 0.5292, 0.7469, 0.9138], ["O", 0.6611, 0.066, 0.4296], ["O", 0.2451, 0.3579, 0.5719], ["O", 0.7364, 0.8392, 0.9079], ["O", 0.0092, 0.3424, 0.846], ["O", 0.7273, 0.5849, 0.0018], ["O", 0.5975, 0.0218, 0.8689], ["O", 0.386, 0.5406, 0.9278], ["O", 0.6017, 0.5482, 0.3164], ["Hf", 0.093, 0.3002, 0.5043], ["O", 0.5832, 0.3934, 0.01], ["Hf", 0.9133, 0.2649, 0.7132], ["Hf", 0.694, 0.5227, 0.1655], ["O", 0.6667, 0.8446, 0.1234], ["Hf", 0.6773, 0.4069, 0.669], ["O", 0.3792, 0.1785, 0.0838], ["Hf", 0.056, 0.8029, 0.953], ["O", 0.9623, 0.3777, 0.59], ["O", 0.7388, 0.2295, 0.5991], ["O", 0.9714, 0.2058, 0.0485], ["Sr", 0.235, 0.8252, 0.2681], ["O", 0.4276, 0.5711, 0.5486], ["O", 0.184, 0.0682, 0.2031], ["Sr", 0.3253, 0.7576, 0.8809], ["O", 0.0162, 0.737, 0.5906], ["O", 0.1502, 0.6396, 0.9397], ["O", 0.9069, 0.0661, 0.238], ["O", 0.8171, 0.1641, 0.8125], ["O", 0.3881, 0.9636, 0.9109], ["O", 0.9252, 0.6941, 0.9192], ["O", 0.6927, 0.511, 0.5391], ["Hf", 0.5595, 0.5672, 0.94], ["O", 0.2601, 0.6294, 0.168], ["O", 0.0657, 0.1775, 0.6808], ["Hf", 0.777, 0.0318, 0.5531], ["O", 0.1967, 0.867, 0.0447], ["O", 0.3632, 0.7891, 0.666], ["O", 0.584, 0.5221, 0.7716], ["Sr", 0.7939, 0.2253, 0.3351], ["O", 0.523, 0.347, 0.5974], ["O", 0.0112, 0.2611, 0.3483], ["Sr", 0.7807, 0.2933, 0.9776], ["O", 0.1411, 0.8379, 0.798]]}, "run_times": ["r²SCAN and HSE06 on the channel's crystal in our DFT code (8 atoms): 8 s on 16 vCPUs (Intel Xeon).", "melt, quench and vibrations of the glass with PET-MAD, 6 runs (100 atoms): 2,120 to 2,501 s each on 4 vCPUs (AMD EPYC).", "r²SCAN relaxation of the glass in our DFT code, 6 runs (100 atoms): 233 to 700 s each on 16 vCPUs (AMD EPYC, Intel Xeon).", "levels of the glass in our DFT code, once with HSE06 and twice with dielectric-dependent PBE0, 6 runs (100 atoms): 541 to 2,048 s each on 16 vCPUs (AMD EPYC, Intel Xeon).", "melt and quench of the insulator on the channel with PET-MAD, 10 runs (272 atoms): 877 to 4,091 s each on 16 vCPUs (AMD EPYC).", "r²SCAN relaxation of the stack in our DFT code, 10 runs (368 atoms): 272 to 892 s each on 16 vCPUs (AMD EPYC, Intel Xeon)."]}